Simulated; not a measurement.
{"property": "formation energy and charge levels of a defect in a 2D semiconductor or insulator", "host": "monolayer WS₂ (2H)", "formula": "WS2", "defect": "Zn on a site of W beside an adatom of H", "symbol": "Zn_W–H_ad", "series": ["Atoms on a site of W, beside an adatom of H, in monolayer WS₂, with what is put in changing", "Monolayers with Zn on the site of a cation beside H as an adatom, with the host changing"], "method": "Plane-wave PAW DFT in our DFT code, on a free-standing monolayer that repeats only in its plane, with no symmetry and no vibrations. r²SCAN+rVV10 made 107 rough relaxations in a cell of 48 sites at one k-point, from different sites, remade bonds, random moves and net spins, and from the lowest neutral shapes among 120 relaxations in a learned potential. The search had no starts from the learned potential PET-MAD. In 3,051 other cases its starts gave a neutral form over 0.1 eV (4% of a typical gap) below the other first starts' in 1.0%, and such a form of another defect in 2.4%. That test covered only neutral states. r²SCAN+rVV10 relaxed the lowest few at each charge in the main cell of 108 sites at Γ, and HSE06, which has no dispersion here, relaxed the lowest few of those, and each charge's shape at the next. r²SCAN+rVV10 also tried HSE06's lowest. rev-vdW-DF2 relaxed only r²SCAN+rVV10's lowest, or failing that HSE06's. Each of these three functionals has its own lattice, which is held. Forces were brought under 0.025 eV/Å. The charges from −2 to +2 were tried. The screened hybrid is a single point on HSE06's structure. It is r²SCAN with a share of exact exchange that follows the sheet's calculated screening, from 7% at short range to 100% at long range. Spin–orbit coupling is only in the values that name it, which are single points with any moment along the normal. Each listed charge's lowest state in the main cell was tested by our DFT code's search for lower electronic states. A charged cell is corrected to a lone defect by our own form of the dielectric-slab correction (after Komsa and others, Phys. Rev. X 4, 031044), with r²SCAN+rVV10's static polarisabilities and the far atoms' potentials.", "lab_check_and_known_error": "This kind missed its lab check for levels, sites and ionisation energies, and passed it for the type of doping. The levels were measured by tunnelling in Mo and W dichalcogenides on substrates, while these sheets are free, and are themselves uncertain by 0.1 to 0.35 eV. With spin–orbit shifts added, HSE06's one-electron levels missed 21 measured depths by 0.30 eV on average (14% of the gap, against a mark of 10%), mostly by being shallower, and ordered 87% of clearly different pairs rightly. Its charge transition levels missed 12 by 0.29 eV (15%), the screened hybrid's by 0.27 (14%), and both ordered only 55% rightly. HSE06 had the measured type of doping in 24 of 26 cases, and the site, shape or spin in 10 of 14, some of them measured on thicker crystals, and two hosts' ionisation energies missed by 3% on average. Before doubtful measurements were set aside those were 25 of 29, 10 of 15 and, for three hosts, 6%. No formation energy was checked against a measurement. In r²SCAN+rVV10, and mostly in Mo and W dichalcogenides, a cell about twice as large moved formation energies and levels by 0.02 eV on average (under 1% of the mean energy or gap), though a shallow carrier's can move by 0.2. In that functional VASP repeated 49 formation energies to 0.02 eV on average (0.7% of their mean size), and 99 levels to under 0.01 eV (0.3% of the gap). In 59 cases from across this kind, a search with three times the starts found an HSE06 state that was over 0.1 eV lower (4% of a typical gap) at 10 of 195 charges, by up to 0.85 eV, though at none in a Mo or W dichalcogenide.", "definitions": "A defect counts as named while its guests stay near their sites and no other atom leaves its own by most of a bond. Other defects of the same atoms, such as swaps, weren't searched in full. Charge transition levels are thermodynamic, between the lowest shapes and spins found at each charge, and include the weakly screened energy of charging a sheet in vacuum. Of the band gaps, only the screened hybrid's and G₀W₀'s have that energy too, so a level just beyond another method's edge (a negative depth) can be inside a free sheet's gap. The screened hybrid's depths can be a few tenths of an eV too large, as its gap is mostly wider than G₀W₀'s and lacks spin–orbit coupling. A substrate or a dielectric would narrow the gap, and make donors and acceptors shallower. A carrier spreads over the cell if its mean weight on the outer half of the atoms is over 60% of that on all. A charge that is only such a carrier isn't counted, and a method that doesn't hold a charge has no value for its levels. A defect that is positive at mid-gap acts as a donor, and one that is negative as an acceptor, while a neutral one may still be a deep trap. There two charges are given where a level lies within 0.1 eV, and a neutral defect's spread carrier counts as given up. The screening length is 2π times the in-plane polarisability. One-electron levels are Kohn–Sham eigenvalues above that method's valence band, aligned by the far atoms with no charge correction. They're among the ten bands on either side of the last filled one, less those that spread over the cell. Without spin or spin–orbit coupling each holds two electrons. HSE06's solid reservoirs have r²SCAN+rVV10's cells, which are scaled to its own minimum unless they hold layers, chains or molecules. In a limit that is rich in one of the host's elements, the monolayer sets the other's, and no further compound is considered. A method in which the monolayer is unstable against its elements has no such limits. Heights count from the bent sheet, and nearest atoms are in Å from the defect's middle, with z along the normal. Moments are Hirshfeld's. A small v is a vacancy.", "notes": ["Zn_W–H_ad(+1) has another spin within 0.05 eV in HSE06, so its spin is undecided.", "Zn_W–H_ad(+1) ended with other moments in r²SCAN+rVV10 with spin–orbit coupling than it started with.", "Zn_W–H_ad(0) has another spin within 0.05 eV in HSE06, so its spin is undecided.", "Zn_W–H_ad(0) ended with other moments in r²SCAN+rVV10 with spin–orbit coupling than it started with.", "Zn_W–H_ad(-1) has another spin within 0.05 eV in HSE06, so its spin is undecided.", "Zn_W–H_ad(-1) has opposed moments in HSE06, which favours them, so it may be a broken-symmetry stand-in for the true spin state. Its largest moment is 0.5 μB there, and 0.4 in r²SCAN+rVV10.", "In HSE06 the level to the charge +2 lies well inside the valence band, and isn't listed."], "host_values": {"lattice_constants_Å": {"HSE06": [3.159], "r²SCAN+rVV10": [3.17], "rev-vdW-DF2": [3.173]}, "bonds_in_HSE06_Å": {"W–S": [2.4]}, "band_gap_eV": {"HSE06": 2.36, "screened hybrid": 2.93, "r²SCAN+rVV10": 1.97, "rev-vdW-DF2": 1.86, "r²SCAN+rVV10 with spin–orbit coupling": 1.71, "G₀W₀ from r²SCAN, on HSE06's structure": 2.7}, "valence_band_from_the_vacuum_eV": {"HSE06": -6.11, "screened hybrid": -6.43, "r²SCAN+rVV10": -5.95, "rev-vdW-DF2": -5.93, "r²SCAN+rVV10 with spin–orbit coupling": -5.72}, "static_screening_length_in_r²SCAN+rVV10_Å": 37.7, "formation_energy_eV_per_formula_unit": {"HSE06": -2.74, "r²SCAN+rVV10": -2.55, "rev-vdW-DF2": -2.49}}, "formation_energy_when_neutral_eV": {"from hcp Zn, H₂ gas and bcc W": {"HSE06": 5.19, "r²SCAN+rVV10": 4.81, "rev-vdW-DF2": 4.99}, "on the two limits": "They are lower bounds, since a guest's own compounds with the host's elements may form first, which can raise them by several eV.", "W-rich, with Zn from hcp Zn and H from H₂ gas": {"HSE06": 5.19, "r²SCAN+rVV10": 4.81, "rev-vdW-DF2": 4.99}, "S-rich, with Zn from hcp Zn and H from H₂ gas": {"HSE06": 2.45, "r²SCAN+rVV10": 2.26, "rev-vdW-DF2": 2.5}}, "energy_to_part_it_into_its_two_neutral_defects_eV": {"HSE06": 2.22, "r²SCAN+rVV10": 2.12, "rev-vdW-DF2": 1.97}, "charge_with_the_Fermi_level_at_mid_gap": {"HSE06": "0", "screened hybrid": "0", "r²SCAN+rVV10": "0", "rev-vdW-DF2": "0"}, "charges_stable_within_the_gap": {"HSE06": [1, 0, -1], "screened hybrid": [1, 0, -1, -2]}, "charge_transition_levels": [{"transition": "(+1/0)", "from_the_vacuum_eV": {"HSE06": -5.81, "screened hybrid": -5.82, "r²SCAN+rVV10": -5.79, "rev-vdW-DF2": -5.78, "r²SCAN+rVV10 with spin–orbit coupling": -5.75}, "above_the_valence_band_eV": {"HSE06": 0.31, "screened hybrid": 0.61, "r²SCAN+rVV10": 0.16, "rev-vdW-DF2": 0.15, "r²SCAN+rVV10 with spin–orbit coupling": -0.02}, "below_the_conduction_band_eV": {"HSE06": 2.06, "screened hybrid": 2.32, "r²SCAN+rVV10": 1.81, "rev-vdW-DF2": 1.72, "r²SCAN+rVV10 with spin–orbit coupling": 1.73}}, {"transition": "(0/-1)", "from_the_vacuum_eV": {"HSE06": -4.71, "screened hybrid": -4.73, "r²SCAN+rVV10": -4.74, "rev-vdW-DF2": -4.88, "r²SCAN+rVV10 with spin–orbit coupling": -4.74}, "above_the_valence_band_eV": {"HSE06": 1.4, "screened hybrid": 1.7, "r²SCAN+rVV10": 1.21, "rev-vdW-DF2": 1.05, "r²SCAN+rVV10 with spin–orbit coupling": 0.99}, "below_the_conduction_band_eV": {"HSE06": 0.96, "screened hybrid": 1.22, "r²SCAN+rVV10": 0.76, "rev-vdW-DF2": 0.82, "r²SCAN+rVV10 with spin–orbit coupling": 0.72}}, {"transition": "(-1/-2)", "from_the_vacuum_eV": {"HSE06": -3.73, "screened hybrid": -3.75, "r²SCAN+rVV10": -3.75, "rev-vdW-DF2": -3.83, "r²SCAN+rVV10 with spin–orbit coupling": -3.75}, "above_the_valence_band_eV": {"HSE06": 2.38, "screened hybrid": 2.69, "r²SCAN+rVV10": 2.2, "rev-vdW-DF2": 2.1, "r²SCAN+rVV10 with spin–orbit coupling": 1.98}, "below_the_conduction_band_eV": {"HSE06": -0.02, "screened hybrid": 0.24, "r²SCAN+rVV10": -0.23, "rev-vdW-DF2": -0.24, "r²SCAN+rVV10 with spin–orbit coupling": -0.27}}], "agreement_of_the_methods": "HSE06, r²SCAN+rVV10 and rev-vdW-DF2 agree on the sign of the formation energy from the elements, and span 0.38 eV, or 7% of the largest. HSE06, screened hybrid, r²SCAN+rVV10 and rev-vdW-DF2 agree on its charge at mid-gap. From the vacuum, the 4 functionals' (+1/0) levels span 0.04 eV, or 2% of HSE06's gap. From the vacuum, the 4 functionals' (0/-1) levels span 0.17 eV, or 7% of HSE06's gap. From the vacuum, the 4 functionals' (-1/-2) levels span 0.10 eV, or 4% of HSE06's gap.", "states": [{"charge": 1, "method": "HSE06", "net_spin_μB": 2, "structure": "One Zn lies 0.34 Å along the normal and 0.29 Å sideways from a site of W, with 5 S at 2.32, 2.36 (×2) and 2.51 (×2) Å and 4 W at 3.02 (×2) and 3.29 (×2) Å. From it, that site's other neighbours are 1 S at 3.01 Å. One H lies 1.13 Å beyond the sheet's outer plane of atoms, leaning from its nearest atom, with 1 S at 1.35 Å. The Zn and the H are 4.35 Å apart.", "largest_moments_μB": ["W 0.35", "W 0.35", "W 0.31", "W 0.31", "S 0.12"], "Bader_charges_e": ["Zn +0.93", "H +0.04"], "one_electron_levels_in_the_gap_eV": {"HSE06": ["0.14: up, filled, 60% on W, 37% on S", "0.18: up, filled, 64% on W, 35% on S", "0.93: up, empty, 57% on W, 38% on S, 5% on Zn", "2.16: up, empty, 77% on W, 23% on S", "0.91: down, empty, 54% on W, 41% on S", "1.09: down, empty, 63% on W, 35% on S", "1.32: down, empty, 62% on W, 34% on S"], "r²SCAN+rVV10 with spin–orbit coupling": ["0.03 (×2): filled", "0.39 (×2): empty", "0.60 (×2): empty"]}, "charge_correction_eV": 0.78, "nearest_atoms": ["Zn 0.00 -1.53 -0.36", "H 0.00 1.53 2.73", "S 0.00 0.67 1.69", "S 0.00 0.57 -1.35", "S 1.81 -2.26 -1.70", "S -1.81 -2.25 -1.69", "S 1.64 -2.17 1.43", "S -1.65 -2.18 1.44", "S 1.61 3.38 1.62", "S -1.61 3.38 1.62", "W 1.70 -4.01 -0.08", "W -1.70 -4.01 -0.07", "W -1.63 1.57 0.09", "W 1.63 1.57 0.08", "W 3.26 -1.26 -0.04", "W -3.27 -1.26 -0.03", "S 3.20 0.55 1.57", "S -3.20 0.56 1.58", "S 0.00 -4.86 -1.60"], "next_states_found": [{"higher_by_eV": {"HSE06": 0.02}, "net_spin_μB": 0, "structure": "One Zn lies 0.33 Å along the normal and 0.29 Å sideways from a site of W, with 5 S at 2.32, 2.37 (×2) and 2.51 (×2) Å and 4 W at 3.01 (×2) and 3.29 (×2) Å. From it, that site's other neighbours are 1 S at 3.00 Å. One H lies 1.14 Å beyond the sheet's outer plane of atoms, leaning from its nearest atom, with 1 S at 1.35 Å. The Zn and the H are 4.35 Å apart. Its moments are opposed (a broken-symmetry state), so this isn't a true gap between multiplets."}, {"higher_by_eV": {"HSE06": 0.15}, "net_spin_μB": 2, "structure": "One Zn lies 0.41 Å along the normal and 0.28 Å sideways from a site of W, with 5 S at 2.30, 2.34 (×2) and 2.55 (×2) Å and 4 W at 3.03 (×2) and 3.30 (×2) Å. From it, that site's other neighbours are 1 S at 3.33 Å. One H lies 1.75 Å along the normal and 0.79 Å sideways from a site of W, with 1 S at 1.35 Å. The Zn and the H are 2.44 Å apart."}]}, {"charge": 0, "method": "HSE06", "net_spin_μB": 3, "structure": "One Zn lies 0.34 Å along the normal and 0.31 Å sideways from a site of W, with 5 S at 2.35 (×3) and 2.49 (×2) Å and 4 W at 2.99 (×2) and 3.27 (×2) Å. From it, that site's other neighbours are 1 S at 3.03 Å. One H lies 1.11 Å beyond the sheet's outer plane of atoms, leaning from its nearest atom, with 1 S at 1.35 Å. The Zn and the H are 4.37 Å apart.", "largest_moments_μB": ["W 0.42", "W 0.42", "W 0.32", "W 0.32", "W 0.28", "W 0.28", "S 0.13"], "Bader_charges_e": ["Zn +0.94", "H +0.02"], "one_electron_levels_in_the_gap_eV": {"HSE06": ["0.26: up, filled, 57% on W, 39% on S", "0.29: up, filled, 61% on W, 37% on S", "0.45: up, filled, 58% on W, 37% on S, 5% on Zn", "1.22: down, empty, 56% on W, 39% on S", "1.34: down, empty, 60% on W, 38% on S", "1.58: down, empty, 61% on W, 34% on S"], "r²SCAN+rVV10 with spin–orbit coupling": ["0.11: filled", "0.27 (×2): filled", "0.70 (×2): empty", "0.77: empty"]}, "nearest_atoms": ["Zn 0.00 -1.55 -0.36", "H 0.00 1.55 2.72", "S 0.00 0.68 1.69", "S 0.00 0.58 -1.34", "S 1.61 -2.17 1.43", "S -1.79 -2.25 -1.71", "S 1.79 -2.25 -1.71", "S -1.62 -2.17 1.43", "S 1.61 3.39 1.63", "S -1.61 3.39 1.63", "W -1.65 -4.03 -0.09", "W 1.65 -4.03 -0.09", "W 1.62 1.59 0.09", "W -1.62 1.59 0.09", "W -3.25 -1.28 -0.03", "W 3.25 -1.28 -0.03", "S 3.19 0.54 1.57", "S -3.19 0.54 1.56", "S 0.00 -4.90 -1.62"], "next_states_found": [{"higher_by_eV": {"HSE06": 0.01}, "net_spin_μB": 1, "structure": "One Zn lies 0.36 Å along the normal and 0.28 Å sideways from a site of W, with 5 S at 2.35 (×3) and 2.51 (×2) Å and 4 W at 3.01 (×2) and 3.28 (×2) Å. From it, that site's other neighbours are 1 S at 3.04 Å. One H lies 1.11 Å beyond the sheet's outer plane of atoms, leaning from its nearest atom, with 1 S at 1.35 Å. The Zn and the H are 4.38 Å apart."}]}, {"charge": -1, "method": "HSE06", "net_spin_μB": 0, "structure": "One Zn lies 0.36 Å along the normal and 0.35 Å sideways from a site of W, with 5 S at 2.34 (×2), 2.38 and 2.49 (×2) Å and 4 W at 2.93 (×2) and 3.28 (×2) Å. From it, that site's other neighbours are 1 S at 3.08 Å. One H lies 1.09 Å beyond the sheet's outer plane of atoms, leaning from its nearest atom, with 1 S at 1.35 Å. The Zn and the H are 4.43 Å apart.", "largest_moments_μB": ["W -0.45", "W 0.45", "W 0.15", "W -0.15", "W -0.11", "W 0.11", "S 0.08"], "Bader_charges_e": ["Zn +0.94", "H +0.00"], "one_electron_levels_in_the_gap_eV": {"HSE06": ["0.51: up, filled, 57% on W, 40% on S", "0.77: up, filled, 56% on W, 39% on S, 5% on Zn", "1.55: up, empty, 60% on W, 36% on S", "0.51: down, filled, 57% on W, 40% on S", "0.77: down, filled, 56% on W, 39% on S, 5% on Zn", "1.55: down, empty, 60% on W, 36% on S"], "r²SCAN+rVV10 with spin–orbit coupling": ["0.34 (×2): filled", "0.57 (×2): filled", "0.93 (×2): empty"]}, "charge_correction_eV": 0.77, "nearest_atoms": ["Zn 0.00 -1.59 -0.39", "H 0.00 1.59 2.69", "S 0.00 0.69 1.68", "S 0.00 0.60 -1.34", "S -1.62 -2.14 1.41", "S 1.62 -2.14 1.41", "S 1.81 -2.23 -1.73", "S -1.81 -2.23 -1.73", "S -1.61 3.41 1.63", "S 1.61 3.41 1.63", "W 1.61 -4.02 -0.10", "W -1.61 -4.02 -0.10", "W -1.62 1.61 0.08", "W 1.62 1.61 0.08", "W 3.25 -1.28 -0.04", "W -3.25 -1.28 -0.04", "S -3.18 0.55 1.56", "S 3.18 0.55 1.56", "S 0.00 -4.91 -1.64"], "next_states_found": [{"higher_by_eV": {"HSE06": 0.01}, "net_spin_μB": 2, "structure": "One Zn lies 0.37 Å along the normal and 0.35 Å sideways from a site of W, with 5 S at 2.34 (×2), 2.38 and 2.49 (×2) Å and 4 W at 2.93 (×2) and 3.28 (×2) Å. From it, that site's other neighbours are 1 S at 3.09 Å. One H lies 1.09 Å beyond the sheet's outer plane of atoms, leaning from its nearest atom, with 1 S at 1.35 Å. The Zn and the H are 4.44 Å apart."}, {"higher_by_eV": {"HSE06": 0.08}, "net_spin_μB": 2, "structure": "One Zn lies 0.44 Å along the normal and 0.38 Å sideways from a site of W, with 5 S at 2.31 (×2), 2.37 and 2.52 (×2) Å and 4 W at 2.92 (×2) and 3.29 (×2) Å. From it, that site's other neighbours are 1 S at 3.41 Å. One H lies 1.66 Å along the normal and 0.79 Å sideways from a site of W, with 1 S at 1.36 Å. The Zn and the H are 2.43 Å apart."}]}, {"charge": -2, "method": "HSE06", "net_spin_μB": 1, "structure": "One Zn lies 0.32 Å along the normal and 0.29 Å sideways from a site of W, with 5 S at 2.33, 2.36 (×2) and 2.49 (×2) Å and 4 W at 3.00 (×2) and 3.29 (×2) Å. From it, that site's other neighbours are 1 S at 2.94 Å. One H lies 1.05 Å beyond the sheet's outer plane of atoms, leaning from its nearest atom, with 1 S at 1.35 Å. The Zn and the H are 4.29 Å apart.", "largest_moments_μB": ["W 0.29", "W 0.29", "W 0.07", "W 0.07"], "Bader_charges_e": ["Zn +0.97", "H -0.02"], "one_electron_levels_in_the_gap_eV": {"HSE06": ["0.05: up, filled, 84% on S, 10% on W, 7% on Zn", "0.80: up, filled, 50% on W, 45% on S", "0.84: up, filled, 60% on W, 38% on S", "1.01: up, filled, 61% on W, 35% on S", "0.14: down, filled, 84% on S, 9% on W, 7% on Zn", "0.95 (×2): down, filled, 58% on W, 39% on S", "1.75: down, empty, 58% on W, 38% on S"], "r²SCAN+rVV10 with spin–orbit coupling": ["0.00: filled", "0.08: filled", "0.55: filled", "0.68: filled", "0.72: filled", "0.79 (×2): filled", "1.12: empty"]}, "charge_correction_eV": 3.13, "nearest_atoms": ["Zn 0.00 -1.54 -0.35", "H 0.00 1.54 2.64", "S 0.00 0.62 1.65", "S 0.00 0.55 -1.39", "S 1.62 -2.17 1.43", "S -1.62 -2.17 1.43", "S -1.80 -2.24 -1.70", "S 1.80 -2.24 -1.70", "S 1.60 3.35 1.61", "S -1.60 3.35 1.61", "W 1.68 -4.01 -0.08", "W -1.68 -4.01 -0.08", "W -1.65 1.54 0.06", "W 1.64 1.54 0.06", "W 3.26 -1.24 -0.04", "W -3.26 -1.24 -0.04", "S 3.20 0.55 1.57", "S -3.21 0.55 1.57", "S 0.00 -4.86 -1.60"], "next_states_found": [{"higher_by_eV": {"HSE06": 0.13}, "net_spin_μB": 1, "structure": "One Zn lies 0.41 Å along the normal and 0.38 Å sideways from a site of W, with 5 S at 2.31 (×2), 2.37, 2.49 and 2.53 Å and 4 W at 2.91, 2.94, 3.28 and 3.30 Å. From it, that site's other neighbours are 1 S at 3.33 Å. One H lies 1.63 Å along the normal and 0.74 Å sideways from a site of W, with 1 S at 1.37 Å. The Zn and the H are 2.35 Å apart."}]}], "lowest_neutral_shapes_of_the_search": [{"method": "r²SCAN+rVV10, roughly, in the small cell", "above_the_lowest_eV": 0.0, "net_spin_μB": 1, "structure": "One Zn lies 0.34 Å along the normal and 0.30 Å sideways from a site of W, with 5 S at 2.33, 2.35 (×2) and 2.49 (×2) Å and 4 W at 2.98 (×2) and 3.27 (×2) Å. From it, that site's other neighbours are 1 S at 3.05 Å. One H lies 1.12 Å beyond the sheet's outer plane of atoms, leaning from its nearest atom, with 1 S at 1.35 Å. The Zn and the H are 4.41 Å apart."}, {"method": "r²SCAN+rVV10, roughly, in the small cell", "above_the_lowest_eV": 0.12, "net_spin_μB": 3, "structure": "One Zn lies 0.40 Å along the normal and 0.33 Å sideways from a site of W, with 5 S at 2.32 (×3), 2.51 and 2.53 Å and 4 W at 2.97 (×2) and 3.28 (×2) Å. From it, that site's other neighbours are 1 S at 3.35 Å. One H lies 1.69 Å along the normal and 0.79 Å sideways from a site of W, with 1 S at 1.36 Å. The Zn and the H are 2.39 Å apart."}], "run_times": ["r²SCAN+rVV10 single point in our DFT code (48 atoms): 13 s on 4 vCPUs (AMD EPYC).", "r²SCAN+rVV10 rough relaxations of the search, up to eight in turn, in our DFT code, 18 runs (49 atoms): 121 to 1,206 s each on 4 vCPUs (AMD EPYC 9755).", "relaxations with a learned potential, and not DFT (49 atoms): 3 s on one shared H100.", "r²SCAN+rVV10 single point in our DFT code, 7 runs (108 to 109 atoms): 25 to 137 s each on 16 vCPUs (AMD EPYC, AMD EPYC 9755, Intel Xeon 6975P-C, Intel Xeon Platinum 8488C).", "r²SCAN+rVV10 relaxation in our DFT code, 14 runs (109 atoms): 119 to 575 s each on 16 vCPUs (AMD EPYC 9755, AMD EPYC 9845, Intel Xeon 6975P-C).", "HSE06 single point in our DFT code (108 atoms): 15 s on one H200.", "HSE06 relaxation in our DFT code, 14 runs (109 atoms): 15 to 32 s each on one H100.", "HSE06 search for a lower electronic state in our DFT code, 6 runs (109 atoms): 39 to 51 s each on one H100.", "r²SCAN+rVV10 search for a lower electronic state in our DFT code, 8 runs (109 atoms): 377 to 2,156 s each on 16 vCPUs (AMD EPYC 9755, Intel Xeon 6975P-C).", "screened hybrid single point in our DFT code (108 atoms): 26 s on one H100.", "screened hybrid single point with a search for a lower electronic state in our DFT code, 5 runs (109 atoms): 96 to 109 s each on one H100.", "rev-vdW-DF2 single point in our DFT code (108 atoms): 22 s on 16 vCPUs (AMD EPYC).", "rev-vdW-DF2 relaxation with a search for a lower electronic state in our DFT code, 5 runs (109 atoms): 351 to 796 s each on 16 vCPUs (AMD EPYC 9755).", "r²SCAN+rVV10 spin–orbit single point in our DFT code (108 atoms): 12 s on one H200.", "r²SCAN+rVV10 spin–orbit single point with a search for a lower electronic state in our DFT code, 5 runs (109 atoms): 37 to 70 s each on one H100."]}